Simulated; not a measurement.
{"reaction": "[MoOF₃(OH)(H₂O)]⁻ + e⁻ ⇌ [MoF₃(OH)₃]²⁻", "what": "Reduction of Mo(V) with 3 × fluoride, at a net charge of −1, to Mo(IV), with no proton", "ligand": {"name": "fluoride", "as_a_neutral_molecule": "HF", "SMILES_without_its_movable_protons,_and_with_its_donors_numbered": "[F-:1]"}, "about": "An equilibrium in water at 25 °C and infinite dilution, of the sort that decides what wet etches, cleans and polishes dissolve and keep in solution. A complex here has one central atom, and is given in its lowest form found, with whatever number of bound waters that has. Ions and ligands are crossed to fill series, so many of these species would really precipitate, polymerise or react further, or form too slowly to be seen, and none of that is considered.", "series": ["Reduction of M(V) with 3 × fluoride, at a net charge of −1, to M(IV), with no proton", "Reduction of Mo(V) with 3 × L, at a net charge of −1, to Mo(IV), with no proton", "Reduction of Mo(V) with n × fluoride, at a net charge of −1, to Mo(IV), with no proton", "Reduction of Mo(V) with 3 × fluoride, at a net charge of q, to Mo(IV), with no proton"], "method": {"solvent": "There are two models of the water, both inside a continuum. The fuller one gives each solute 12 explicit outer waters, beyond any that are bound to its centre. The other has no outer waters. The continuum has no hydrogen bonds, and hydrates small or highly charged ions too weakly, so without outer waters a reaction that neutralises charge is often too favourable by many powers of ten.", "structures": "The learned potential OrbMol-v2, with a cheap continuum and corrections from DFT, searched the number of bound waters, the donors, the protons' places, the shape and the conformation. The lowest forms were then relaxed in B3LYP-D4 by PySCF, in C-PCM water with SMD's radii, with def2-SVP on H to F, def2-TZVP on heavier atoms (less the main groups' f functions), and diffuse functions on N, chalcogens and halogens. They were ranked by their free energy in ωB97M-V, the main method, less 8 kJ/mol for each bound water, which is our estimate of its gain from outer waters. The lowest was given outer waters, as were any close second and any likely form with one or two more bound waters, which may last only among outer ones. The lowest of those was then taken, by that method and the potential's vibrations, or by DFT's own where those were in doubt. It's used in every method. The model with no outer waters uses the form from which that cluster was begun, which needn't be its own lowest. Except under its clusters, a species is described below as it is with no outer waters.", "outer_waters": "The learned potential searched about 250 arrangements of the outer waters on that form, and B3LYP-D4 relaxed the whole of the likeliest cluster in which the solute keeps its protons and ligands. Its vibrations are from one-sided differences of DFT's forces, less the potential's estimate of their anharmonic error. A solute X has the chemical potential of X(H₂O)₁₂, less that of (H₂O)₁₂ at a twelfth of the liquid's concentration. One minimum so stands for the liquid's many arrangements. Bound waters may come off as it relaxes, which leaves more than 12 outer ones, and those further ones are subtracted at water's own chemical potential. The solute's conformation isn't searched again among the waters, so it may keep an inner hydrogen bond that they would really open. A free ligand, or an ion with only water's ligands, usually has the mean of two or three independent searches. Any CCSD(T) value with outer waters is ωB97M-V's, plus what CCSD(T) changes in the reaction without them, in which each proton is for this counted as H₃O⁺ less H₂O. There is none if a species has another form among the waters.", "free_energies": "All methods share the terms for nuclear motion: a rigid rotor with B3LYP-D4's unscaled harmonic vibrations, from differences of its forces, with Grimme's free-rotor entropy for modes under about 100 cm⁻¹. Small imaginary wavenumbers, which waters' nearly free turns often give, count as real. The terms include the spin's multiplicity and the symmetry number, which for a complex and its clusters is that of its donors on the nearest ideal polyhedron, halved if it's chiral and its ligand isn't. A linear complex has the whole molecule's, if that is larger. Other forms, conformers and orbital degeneracy aren't counted. Solutes are at 1 mol/L, and water is the pure liquid.", "stand_ins": "So it searched again, with a closed-shell element standing in for the centre, for the forms and outer waters of [MoOF₃(OH)(H₂O)]⁻, and for the forms and outer waters of [MoF₃(OH)₃]²⁻. DFT relaxed both results with the real element, and the second was taken if it was clearly lower or a new form.", "energies": "Final energies are single points by PySCF, in the def2-TZVPD basis with density fitting, in SMD's continuum of water at 25 °C, with SMD18's radii for Br and I and at least 2 Å for each metal. Elements past Kr have def2's scalar-relativistic core potentials, and there is no other relativity, no spin–orbit coupling and no counterpoise correction. The second continuum is C-PCM, with 1.2 times the van der Waals radii (1.32 Å for H, and at least 2.4 Å for metals) and no surface tensions. The values in a vacuum are on the same structures. There most ions with two or more negative charges don't bind their last electrons, which only the basis holds in. Open shells are unrestricted. Several fillings of the centre's open shell were tried where its levels lie close.", "water": "With outer waters, a water molecule's chemical potential is the step from (H₂O)₁₂ to (H₂O)₁₃, by the means of about 16 searches of each. Without them, it's that of one molecule in the continuum, at 55.34 mol/L.", "protons": "With outer waters, the proton's chemical potential is calculated, as the step from (H₂O)₁₂ to H⁺(H₂O)₁₂. Without them it isn't calculated: its hydration free energy is −1112.5 kJ/mol, which Tissandier and colleagues derived from measurements (as given by Kelly, Cramer and Truhlar, J. Phys. Chem. B 111, 408).", "electrons": "The electron is at the standard hydrogen electrode, with H₂ gas at 1 bar calculated in the same method.", "properties": "Charges, spins and Wiberg's bond orders are of ωB97M-V's orbitals in SMD, in intrinsic atomic orbitals that are built on the free atoms' Hartree–Fock orbitals. The frontier levels are that calculation's too, where the lowest empty one is often a diffuse state, and the dipole is about the centre of mass.", "tests": "Of 464 species that were searched again with twice the starts, 13 came out over 14 kJ/mol lower with outer waters, which is 2.5 powers of ten in a constant, and 13 as much higher. The largest fall was 25 kJ/mol. Of 925 searches of outer waters on ions that had several, 1 ended over 25 kJ/mol above their middle one, or the lower of two. Such a stray is left out, but wouldn't be noticed in a complex with a ligand, which nearly always has only one. In 189 reactions with no outer waters, ωB97M-V/def2-QZVPPD was 2.9 kJ/mol from the main method on average (4.2% of their free energies' mean size). In 189 reactions with no outer waters, ωB97M-V by Psi4 was 0.9 kJ/mol from the main method on average (1.3% of their free energies' mean size).", "runs": "The runs below include those on rival forms, whose warnings needn't apply to the forms that are used."}, "results": [{"model": "with 12 outer waters", "equation": "[MoOF₃(OH)(H₂O)]⁻ + e⁻ ⇌ [MoF₃(OH)₃]²⁻", "known_error": "Against 76 potentials that were measured, or follow from measured constants, ωB97M-V's values with 12 outer waters were 0.20 V off on average (34% of their mean size), with a mean error of +0.12. The other methods' average misses were: PBE0-D3(BJ) 0.19, r²SCAN-D4 0.31, CCSD(T) 0.08 (on 12). Between like-charged cases that differ only in the ion or the ligand, the 104 changes were off by 35% of their measured mean size, and 96% of the 83 of 0.2 V or more had the right sign. Within one oxidation state, the 46 changes were off by 14% of their measured mean size, and 100% of the 35 of 0.2 V or more had the right sign. The check of ωB97M-V, whose marks were 0.3 V, 50% and 85%, was passed. For the 4 with this case's charges, the mean error was +0.44. Too few have this ion or this ligand to give an error for those.", "scatter": "Independent searches of one solute's outer waters scatter by about 6 kJ/mol, which here is a standard deviation of about 0.08 in the value.", "standard potential against the hydrogen electrode, in V": {"ωB97M-V": -0.56, "PBE0-D3(BJ)": -0.55, "r²SCAN-D4": -0.79}, "agreement": "The 3 methods agree in sign, and span 0.24, or 43% of ωB97M-V's value. They share the structures and the model of the water, whose errors aren't in that spread."}, {"model": "with no outer waters", "equation": "[MoOF₃(OH)(H₂O)]⁻ + e⁻ ⇌ [MoF₃(OH)₃]²⁻", "known_error": "Against 76 potentials that were measured, or follow from measured constants, ωB97M-V's values with no outer waters were 0.47 V off on average (83% of their mean size), with a mean error of +0.43. The other methods' average misses were: PBE0-D3(BJ) 0.36, r²SCAN-D4 0.27, LC-ωPBE-D3(BJ) 0.44, CCSD(T) 0.29 (on 12). Between like-charged cases that differ only in the ion or the ligand, the 104 changes were off by 29% of their measured mean size, and 99% of the 83 of 0.2 V or more had the right sign. Within one oxidation state, the 46 changes were off by 18% of their measured mean size, and 100% of the 35 of 0.2 V or more had the right sign. The check of ωB97M-V, whose marks were 0.3 V, 50% and 85%, was missed. For the 4 with this case's charges, the mean error was +0.18. Too few have this ion or this ligand to give an error for those.", "standard potential against the hydrogen electrode, in V": {"ωB97M-V": -0.9, "PBE0-D3(BJ)": -1.16, "r²SCAN-D4": -1.38, "LC-ωPBE-D3(BJ)": -0.99}, "agreement": "The 4 methods agree in sign, and span 0.48, or 53% of ωB97M-V's value. They share the structures and the model of the water, whose errors aren't in that spread.", "in_another_continuum": {"ωB97M-V in C-PCM": -1.05}}], "free_energy's_parts_kJ_per_mol, with H₂ as the reductant": {"ωB97M-V energy in a vacuum": 1847.4, "ωB97M-V SMD solvation": -628.7, "the protons' cited hydration": -1112.5, "B3LYP-D4 nuclear motion, with spin and symmetry": -19.7, "total with no outer waters": 86.5, "ωB97M-V change to the model with outer waters": -32.8, "total with 12 outer waters": 53.7}, "species": [{"species": "[MoOF₃(OH)(H₂O)]⁻", "spin": "doublet", "spins_tried": ["doublet"], "ωB97M-V_⟨S²⟩": 0.755, "coordination_number": 6, "shape": "distorted octahedral", "opposite_each_other": ["F and F", "F and OH", "H₂O and O"], "bonds_to_the_centre": [{"donor": "F", "B3LYP-D4_lengths_Å": [1.957, 1.96, 1.975], "ωB97M-V_bond_orders": [0.54, 0.53, 0.5]}, {"donor": "O", "B3LYP-D4_lengths_Å": [1.684], "ωB97M-V_bond_orders": [1.87]}, {"donor": "OH", "B3LYP-D4_lengths_Å": [1.955], "ωB97M-V_bond_orders": [0.7]}, {"donor": "H₂O", "B3LYP-D4_lengths_Å": [2.465], "ωB97M-V_bond_orders": [0.14]}], "ωB97M-V_charges_e": {"Mo": 1.9, "F, on average": -0.63, "H₂O": 0.09, "O": -0.59, "OH": -0.5}, "ωB97M-V_spin_on_the_centre": 0.94, "most_positive_proton": {"on": "O", "ωB97M-V_charge_e": 0.424, "B3LYP-D4_bond_length_Å": 0.971}, "ωB97M-V_levels_eV": {"highest filled": -8.449, "lowest empty": 0.639}, "ωB97M-V_dipole_D": 6.57, "ωB97M-V_SMD_solvation_energy_kJ_per_mol": -284.4, "B3LYP-D4_zero_point_energy_kJ_per_mol": 120.9, "symmetry_number": 1, "searched": {"relaxations by the learned potential": 352, "constitutions ranked by DFT": 12, "forms that DFT began to relax": 18}, "other_forms": [{"form": "[MoOF₃(OH)]⁻", "spin": "doublet", "shape": "trigonal bipyramidal", "donors": {"F": 3, "O": 1, "OH": 1}, "free_energy_above_it_with_no_outer_waters_kJ_per_mol": {"ωB97M-V": -3.3, "PBE0-D3(BJ)": -10.0, "r²SCAN-D4": -3.4, "LC-ωPBE-D3(BJ)": -7.4}}], "B3LYP-D4_harmonic_wavenumbers_cm⁻¹": "95 131 135 152 175 212 214 227 241 268 274 370 393 486 510 525 528 589 784 983 1567 3756 3760 3837", "B3LYP-D4_atoms_Å": "Mo 0.000 0.000 0.000; F -0.466 1.917 -0.095; F 1.786 0.545 0.594; F -1.478 -0.336 -1.239; O 0.959 0.838 -2.110; O -0.694 -0.459 1.464; O 0.812 -1.628 -0.714; H 1.196 1.779 -2.079; H 1.740 -1.751 -0.451; H 1.768 0.380 -2.388", "its_clusters_with_outer_waters": [{"hydrogen_bonds_given_to_the_outer_waters": 2, "hydrogen_bonds_taken_from_them": 5, "ωB97M-V_charge_on_them_e": -0.15, "B3LYP-D4_bonds_to_the_centre_Å": {"F": [1.968, 1.97, 1.994], "O": [1.678], "OH": [1.953], "H₂O": [2.388]}, "ωB97M-V_chemical_potential_less_that_with_no_outer_waters_kJ_per_mol": 3.0}], "the_first_cluster's_B3LYP-D4_atoms_Å": "Mo 0.000 0.000 0.000; F -0.694 1.745 0.671; F 1.826 0.708 0.213; F -1.770 -0.317 -0.799; O 0.190 1.487 -1.860; O -0.144 -0.910 1.403; O 0.696 -1.281 -1.300; H -0.622 1.751 -2.360; H 1.671 -1.458 -1.334; H 0.826 1.189 -2.527; O -0.335 -3.774 -1.790; H -0.061 -2.853 -1.565; H -1.108 -3.671 -2.391; O 0.369 -0.958 -3.961; H 0.460 -1.115 -2.983; H 0.493 -1.831 -4.364; O 3.274 -2.020 -1.850; H 2.937 -2.852 -2.259; H 3.332 -1.380 -2.596; O -4.733 1.099 0.133; H -5.523 1.593 0.396; H -4.075 1.790 -0.143; O 2.098 -4.325 -2.915; H 2.034 -4.274 -3.881; H 1.172 -4.185 -2.588; O -3.532 -0.246 2.238; H -3.992 0.240 1.513; H -4.134 -0.183 2.994; O -2.112 2.121 -3.188; H -2.069 2.642 -4.004; H -2.339 1.198 -3.455; O -2.821 2.897 -0.592; H -2.044 2.537 -0.112; H -2.633 2.698 -1.534; O 3.358 1.796 -1.778; H 2.802 1.441 -1.051; H 2.989 2.673 -1.961; O -2.582 -3.414 -3.426; H -2.593 -2.431 -3.504; H -2.457 -3.733 -4.332; O -2.331 -0.622 -3.434; H -1.405 -0.711 -3.764; H -2.213 -0.579 -2.460; O 3.092 -0.040 -3.838; H 3.126 0.675 -3.160; H 2.140 -0.231 -3.970"}, {"species": "[MoF₃(OH)₃]²⁻", "spin": "triplet", "spins_tried": ["triplet", "singlet"], "ωB97M-V_⟨S²⟩": 2.008, "coordination_number": 6, "shape": "octahedral", "opposite_each_other": ["F and OH", "F and OH", "F and OH"], "bonds_to_the_centre": [{"donor": "F", "B3LYP-D4_lengths_Å": [2.013, 2.021, 2.06], "ωB97M-V_bond_orders": [0.47, 0.46, 0.41]}, {"donor": "OH", "B3LYP-D4_lengths_Å": [1.965, 1.966, 2.059], "ωB97M-V_bond_orders": [0.73, 0.73, 0.54]}], "ωB97M-V_charges_e": {"Mo": 1.78, "F, on average": -0.7, "OH, on average": -0.56}, "ωB97M-V_spin_on_the_centre": 1.82, "most_positive_proton": {"on": "O", "ωB97M-V_charge_e": 0.382, "B3LYP-D4_bond_length_Å": 0.971}, "ωB97M-V_levels_eV": {"highest filled": -7.433, "lowest empty": 0.682}, "ωB97M-V_dipole_D": 7.11, "ωB97M-V_SMD_solvation_energy_kJ_per_mol": -913.0, "B3LYP-D4_zero_point_energy_kJ_per_mol": 115.0, "symmetry_number": 3, "searched": {"relaxations by the learned potential": 704, "constitutions ranked by DFT": 19, "forms that DFT began to relax": 37}, "other_forms": [{"form": "[MoOF₃(OH)]²⁻", "spin": "singlet", "shape": "trigonal bipyramidal", "donors": {"F": 3, "O": 1, "OH": 1}, "free_energy_above_it_with_no_outer_waters_kJ_per_mol": {"ωB97M-V": 41.1, "PBE0-D3(BJ)": 53.8, "r²SCAN-D4": 72.2, "LC-ωPBE-D3(BJ)": 60.2}}], "B3LYP-D4_harmonic_wavenumbers_cm⁻¹": "119 150 158 166 192 194 220 234 263 267 330 384 413 421 450 484 523 595 715 742 897 3754 3758 3792", "B3LYP-D4_atoms_Å": "Mo 0.000 0.000 0.000; F 0.310 1.351 1.524; F -0.740 -1.319 1.340; F 1.739 -0.916 0.435; O 0.949 1.235 -1.200; O -0.266 -1.355 -1.527; O -1.799 0.753 -0.237; H 1.039 0.903 -2.107; H -0.996 -1.134 -2.124; H -2.338 0.344 -0.934", "its_clusters_with_outer_waters": [{"hydrogen_bonds_given_to_the_outer_waters": 3, "hydrogen_bonds_taken_from_them": 9, "ωB97M-V_charge_on_them_e": -0.51, "B3LYP-D4_bonds_to_the_centre_Å": {"F": [2.016, 2.037, 2.084], "OH": [1.935, 1.968, 2.055]}, "ωB97M-V_chemical_potential_less_that_with_no_outer_waters_kJ_per_mol": -36.8}], "the_first_cluster's_B3LYP-D4_atoms_Å": "Mo 0.000 0.000 0.000; F 0.902 1.326 1.331; F -0.779 -1.012 1.586; F 1.531 -1.284 0.270; O 0.959 0.903 -1.417; O -0.879 -1.355 -1.271; O -1.613 1.128 -0.010; H 0.784 0.664 -2.360; H -1.774 -1.083 -1.548; H -2.350 0.771 -0.553; O -0.678 -3.961 -0.497; H -0.851 -3.013 -0.734; H 0.267 -4.055 -0.717; O 0.781 1.152 4.037; H -0.151 0.850 4.102; H 0.911 1.217 3.066; O -2.454 2.527 2.134; H -2.174 2.048 1.309; H -3.388 2.743 1.995; O 2.085 -3.326 -1.424; H 1.598 -3.023 -2.220; H 1.946 -2.594 -0.784; O -1.461 3.358 -1.679; H -0.499 3.574 -1.714; H -1.505 2.638 -1.007; O -1.886 0.268 3.678; H -1.527 -0.272 2.937; H -2.182 1.093 3.230; O 0.424 0.468 -4.119; H -0.488 0.832 -4.074; H 0.334 -0.508 -4.044; O -3.302 0.010 -1.954; H -3.003 0.602 -2.687; H -4.267 -0.037 -2.014; O -2.062 1.692 -3.721; H -2.513 2.154 -4.443; H -1.839 2.391 -3.045; O 0.373 -2.208 -3.405; H -0.191 -2.863 -3.842; H -0.147 -1.900 -2.595; O 1.310 3.604 -1.544; H 1.288 2.615 -1.503; H 1.337 3.867 -0.596; O 1.115 3.966 1.218; H 1.036 2.985 1.307; H 1.917 4.197 1.709"}], "run_times": ["a search by a learned potential (OrbMol-v2, with a cheap continuum), with single points and forces by B3LYP-D4 in C-PCM water in PySCF, 3 runs (10 to 13 atoms): 121 to 166 s each on 8 vCPUs (AMD EPYC, Intel Xeon).", "relaxation of the likeliest forms by B3LYP-D4 in C-PCM water, in PySCF, 5 runs (10 atoms): 128 to 552 s each on 8 vCPUs (AMD EPYC, Intel Xeon).", "a search by a learned potential (OrbMol-v2, with a cheap continuum and a closed-shell stand-in for the centre), with single points and forces by B3LYP-D4 in C-PCM water in PySCF, 3 runs (10 atoms): 151 to 168 s each on 8 vCPUs (AMD EPYC, Intel Xeon).", "a search by a learned potential (OrbMol-v2, with a cheap continuum), with single points by B3LYP-D4 in C-PCM water in PySCF (3 atoms): 18 s on 8 vCPUs (AMD EPYC).", "relaxation of the likeliest forms by B3LYP-D4 in C-PCM water, in PySCF, 3 runs (3 to 10 atoms): 17 to 317 s each on 4 vCPUs (AMD EPYC).", "vibrations by B3LYP-D4 in C-PCM water, in PySCF, 4 runs (2 to 7 atoms): 5 to 127 s each on 4 vCPUs (AMD EPYC).", "def2-TZVPD single points in PySCF, in four functionals in SMD water, and in ωB97M-V also in C-PCM and a vacuum, 13 runs (2 to 10 atoms): 5 to 328 s each on 4 vCPUs (AMD EPYC, Intel Xeon).", "vibrations by B3LYP-D4 in C-PCM water, in PySCF, 3 runs (10 atoms): 92 to 125 s each on 16 vCPUs (AMD EPYC, Intel Xeon).", "a search of outer waters by a learned potential (OrbMol-v2, with a cheap continuum), 3 runs (43 to 46 atoms): 596 to 774 s each on 32 vCPUs (AMD EPYC).", "relaxation with outer waters by B3LYP-D4 in C-PCM water, in PySCF, 6 runs (43 to 46 atoms): 1,005 to 1,835 s each on 16 vCPUs (AMD EPYC, Intel Xeon).", "a search of outer waters by a learned potential (OrbMol-v2, with a cheap continuum), with a closed-shell stand-in for the centre, 3 runs (43 to 46 atoms): 617 to 1,435 s each on 32 vCPUs (AMD EPYC, Intel Xeon).", "def2-TZVPD single points in PySCF, in three functionals in SMD water, 3 runs (43 to 46 atoms): 808 to 1,418 s each on 16 vCPUs (AMD EPYC, Intel Xeon).", "vibrations with outer waters by B3LYP-D4 in C-PCM water, in PySCF, 4 runs (46 atoms): 1,409 to 1,893 s each on 32 vCPUs (AMD EPYC, Intel Xeon).", "relaxation by B3LYP-D4 in C-PCM water, in PySCF (2 atoms): 17 s on 4 vCPUs (AMD EPYC)."]}